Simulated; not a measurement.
{"formula": "Am(BH4)2", "space_group": "Fdd2", "property": "orbital make-up of the electronic states", "method": {"name": "r²SCAN, with Löwdin's projections of the states", "program": "our DFT code", "known_error": "In our tests on 61 crystals, our DFT code and VASP agreed within 0.05 eV on a centre and 1 point on a share nine times in ten, but another choice of orbitals often changes a share by 10 to 60% of itself, and typically moves a centre by 0.1 eV, or by 0.3 for an early metal's d and 0.7 for a metal's p."}, "notes": ["Our DFT code projects the states on free atoms' orbitals, made orthogonal by Löwdin's method, and our own script averages over energy, so counts and shares are approximate.", "A shell's centre is the mean energy of the middle 80% of its filled states, over all its element's atoms, and its marks are the means around their 10% and 90% points. Its count includes its share of the bonds, so a formally empty shell has one too.", "Energies are from the valence-band top, and states are counted down to −12 eV, or −17 for Am 6d and B 2p. A shell may have gaps between its marks, so its centre is a mean and needn't be a level. Weight in a distant band can pull a mark far out, and the centre too.", "In reality the 5f states of Am are much changed by spin–orbit coupling and by correlation, which are left out, so their figures are only a rough guide.", "The shares of the highest filled and the lowest empty state are means over any states that are degenerate with them. Those within 0.3 eV can differ, since a flatter band nearby can outweigh that state.", "The rest of the states lies in shells that aren't named, such as most elements' outer s, or in no orbital, as between the atoms. Most metals' empty p shells aren't projected on, so their neighbours' counts and shares take in part of that weight.", "The d shell of Am is wide enough to take in part of the neighbours' states, so its weight in the filled states can be too high.", "The remaining notes are on the crystal's structure and ground state.", "Nearly all the compounds of Am from which the hull is built are copies of like elements' compounds, so a missing competing phase is likelier than usual.", "A partly filled 5f shell has several states in r²SCAN, and a calculation can end in one that is up to 0.1 eV per atom above the lowest, with another gap and another ranking of the magnetic orders. In our tests against measurement, r²SCAN bound trivalent americium too weakly, by about 0.8 eV for each Am atom, and tetravalent by 0.4. So it can make americium divalent where it really isn't.", "The ground state's moments on americium are the spins alone, without the orbital moments that spin–orbit coupling brings. In trivalent americium, the usual kind, the orbital moment cancels the spin, so americium may really have no moment.", "r²SCAN puts the filled 5f levels of americium too high and the empty ones too low, so the real gap may be much wider than r²SCAN's.", "The ground state's two gaps alone don't show whether spin–orbit coupling has inverted the bands.", "With spin–orbit coupling a gap in r²SCAN is usually too narrow, unless the bands are inverted, so it needn't be nearer the real one than the gap without.", "r²SCAN can choose the wrong magnetic order, or give one to a crystal that really has none."], "caution": "The crystal's structure or ground state is in some doubt; see the notes after the results.", "values": {"filled_shells": {"Am 6d": {"electrons_per_atom": 1.2, "centre_eV": -6.72, "lower_mark_eV": -10.7, "upper_mark_eV": -3.6}, "Am 5f": {"electrons_per_atom": 6.9, "centre_eV": -0.39, "lower_mark_eV": -0.5, "upper_mark_eV": -0.2}, "B 2p": {"electrons_per_atom": 2.6, "centre_eV": -5.46, "lower_mark_eV": -6.3, "upper_mark_eV": -4.8}, "H 1s": {"electrons_per_atom": 0.9, "centre_eV": -6.55, "lower_mark_eV": -10.8, "upper_mark_eV": -4.8}}, "shares_within_0.3_eV_of_the_valence_band_top_percent": {"Am 5f": 95, "B 2p": 2, "H 1s": 2, "Am 6d": 1}, "shares_within_0.3_eV_of_the_conduction_band_bottom_percent": {"Am 6d": 66, "B 2p": 19, "Am 5f": 7, "H 1s": 4, "the rest": 4}, "shares_of_the_highest_filled_state_percent": {"Am 5f": 92, "H 1s": 4, "B 2p": 3, "Am 6d": 1}, "shares_of_the_lowest_empty_state_percent": {"Am 6d": 66, "B 2p": 19, "Am 5f": 8, "H 1s": 3, "the rest": 4}, "other_spins_edge_below_the_valence_band_top_eV": 4.48, "other_spins_edge_above_the_conduction_band_bottom_eV": 0.64, "top_and_bottom_have_opposite_spins": false}, "structure": {"cell": {"a": 7.766, "b": 13.093, "c": 8.815}, "sites": [["Am", "8a", 0, 0, 0], ["B", "16b", 0.0105, 0.2302, 0.9896], ["H", "16b", -0.0026, 0.2025, 0.5844], ["H", "16b", 0.0328, 0.2671, 0.864], ["H", "16b", 0.1153, 0.4233, 0.2612], ["H", "16b", 0.1257, 0.0698, 0.2479]], "relaxed_in": "r²SCAN", "starting_structure": "a guess, made by putting other elements into another crystal's structure, with its cell estimated from like compounds, by learned potentials and a fit to DFT's volumes"}, "ground_state": {"method": "r²SCAN", "program": "our DFT code", "energy_above_hull_meV_per_atom": 0, "magnetic_order": "ferromagnetic"}, "notes_on_the_results": {"notes": ["The remaining notes are on the crystal's structure and ground state.", "The gap depends on the magnetic order: on the k-points of the final runs in r²SCAN, an order with opposed spins at +4.4 meV per Am has a gap about 0.3 eV wider than the given order's."]}, "run_times": {"this_property": ["Our DFT code, r²SCAN single point with density of states (22 atoms, 6×6×6 k-mesh, 11×11×11 k-mesh for the density of states, spin-polarised): 1.8 min on 16 vCPUs (Intel Xeon)."]}}